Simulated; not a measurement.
{"formula": "Na3Tl2InO6", "space_group": "C2/m", "property": "spin–orbit splittings at the band edges", "method": {"name": "r²SCAN with spin–orbit coupling", "program": "dft", "known_error": "In our tests on 11 semiconductors with no atom heavier than tellurium, r²SCAN's split-off energies were typically 5% under the measured ones (in Carrier and Wei, arXiv:cond-mat/0403409), while its gaps are usually too narrow, and its spin splittings have had only one test against measurement (Sakano et al., arXiv:1205.3005)."}, "notes": ["The bands, and so the gap, were made self-consistent with spin–orbit coupling, with no atom moved.", "The crystal has an inversion, which with time reversal keeps every level twofold, so no band's spins are split.", "Coordinates of k are in the reciprocal axes of the conventional cell.", "The remaining notes are on the crystal's structure and ground state.", "The gap of an oxide of Zn, Cd, In or tetravalent Sn in r²SCAN is often half the real one."], "structure": {"cell": {"a": 5.762, "b": 9.973, "c": 5.793, "beta": 109.44}, "sites": [["Na", "2a", 0, 0, 0], ["Na", "4g", 0, 0.3327, 0], ["Tl", "4h", 0, 0.1667, 0.5], ["In", "2d", 0, 0.5, 0.5], ["O", "4i", 0.2524, 0, 0.7205], ["O", "8j", 0.2346, 0.3392, 0.7224]], "relaxed_in": "r²SCAN", "starting_structure": "a calculated one from the Alexandria database"}, "values": {"r²SCAN_gap_without_the_coupling_eV": 1.4, "r²SCAN_gap_with_the_coupling_eV": 1.37, "valence_top_at": "zone-boundary point k = (0, 0, 0.5)", "conduction_bottom_at": "Γ", "valence_spin_splitting_meV": 0, "valence_spin_splitting_coefficient_α_eV_Å": 0, "conduction_spin_splitting_meV": 0, "conduction_spin_splitting_coefficient_α_eV_Å": 0}, "ground_state": {"method": "r²SCAN", "program": "dft", "energy_above_hull_meV_per_atom": 3, "magnetic_order": "none"}, "notes_on_the_results": {"notes": ["Without the coupling, neither edge is a threefold level that lies clear of the other bands, so no split-off energy is given."]}, "run_times": {"this_property": ["r²SCAN+SOC single point with band energies (12 atoms, 63 k-points, with a search for the band edges over many further k-points): 24 s on 16 vCPUs (Intel Xeon)."]}}